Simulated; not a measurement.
{"property": "how strain changes a point defect's energies", "host": "rock-salt TiC", "formula": "TiC", "defect": "Rh on a site of Ti", "symbol": "Rh_Ti", "method": "Plane-wave PAW DFT, in a supercell of 128 sites with 6×6×6 k-points, Methfessel–Paxton smearing of 0.2 eV and the defect's own symmetry, at 0 K and without vibrations, dispersion or spin–orbit coupling. It started on that site and was rattled and relaxed, and no other site was searched. PBEsol relaxed the atoms to 0.005 eV/Å without strain, and to 0.01 at each strain of the series. r²SCAN and RPBE each moved the atoms again, without strain. Each method has its own lattice and elastic constants, and its cutoff's middle is 390 eV in PBEsol, 450 eV in r²SCAN and 390 eV in RPBE. Each relaxed cell was searched for lower electronic states of that symmetry. A strained one starts from the unstrained structure and magnetic order, so another form may come lower under strain. Dipoles come from the stress less the perfect supercell's, averaged over the defect's own symmetry.", "known_error": "On about 4×4×4 k-points the main method (PBEsol, or RPBE in Fe, Co and Ni) missed 63 measured volumes of solutes and vacancies in elemental metals by just over 25% of their mean size on average, with every clear sign right, which narrowly fails a mark that was set beforehand. It was worst in iron and for both vacancies that were checked, whose contractions came out about twice the measured ones. No compound was checked. The series' departures from straight lines depend on the k-mesh, and are unsure.", "definitions": "Strain and stress are positive in tension. The conventional cell's a lies along x and its b in the plane of x and y, and tensors are listed as xx, yy, zz, yz, xz and xy. The elastic dipole is minus the formation energy's slope in the strain, with the atoms' chemical potentials fixed. The relaxation volume is that energy's slope in the pressure, where 1 Å³ is 6.24 meV/GPa. It's the crystal's change of volume at a fixed number of sites. An atom's listed neighbours are only its nearest, and may leave out bonds that are over about a tenth longer. Under biaxial strain the crystal is a film on the named plane with a free face, and under uniaxial stress a bar along the named direction with free sides, both by linear elasticity.", "notes": [], "host_crystal": {"space_group": "Fm-3m", "a_b_c_Å": {"PBEsol": [4.293, 4.293, 4.293], "r²SCAN": [4.327, 4.327, 4.327], "RPBE": [4.359, 4.359, 4.359]}, "volume_per_atom_Å3": {"PBEsol": 9.89, "r²SCAN": 10.13, "RPBE": 10.36}, "bulk_modulus_GPa": {"PBEsol": 268, "r²SCAN": 263, "RPBE": 238}, "elastic_constants_in_PBEsol_GPa": {"C11": 556, "C12": 124, "C44": 173}}, "structure_in_PBEsol": {"point_group_within_0.04_Å": "m-3m", "in_words": "One Rh has 6 C at 2.17 Å, and lies on a site of Ti, which in the perfect crystal has 6 neighbours at a mean 2.15 Å.", "nearest_atoms_Å": ["Rh 0.00 0.00 0.00", "C 2.17 0.00 0.00", "C 0.00 0.00 -2.17", "C 0.00 0.00 2.17", "C 0.00 -2.17 0.00", "C 0.00 2.17 0.00", "C -2.17 0.00 0.00"]}, "Bader_charges_and_volumes_in_PBEsol": "Rh +0.51 e and 12.6 Å³; the perfect host's C -1.66 e and 11.8 Å³; the perfect host's Ti +1.66 e and 8.0 Å³", "elastic_dipole_eV": {"PBEsol": [-0.8, -0.8, -0.8, 0.0, 0.0, 0.0], "r²SCAN": [-0.9, -0.9, -0.9, 0.0, 0.0, 0.0], "RPBE": [-0.6, -0.6, -0.6, 0.0, 0.0, 0.0]}, "relaxation_volume_Å3": {"PBEsol": -0.5, "r²SCAN": -0.5, "RPBE": -0.4}, "slopes_of_the_formation_energy": {"meV_per_%_of_biaxial_strain": {"(0 0 1)": {"PBEsol": 13, "r²SCAN": 14, "RPBE": 10}}, "meV_per_%_of_strain_under_uniaxial_stress": {"[1 0 0]": {"PBEsol": 5, "r²SCAN": 5, "RPBE": 4}}}, "agreement_of_the_methods": "Each of the defect's volumes and slopes has 3 methods. Of the 1 that aren't close to zero, they agree on every sign, and their range is a median 29% of the largest size.", "series_in_PBEsol": {"hydrostatic_pressure": {"volume_change_%": [-1.5, 0.0, 1.5], "pressure_GPa": [4.15, 0.0, -3.89], "defect": {"change_in_formation_energy_meV": [-12, 0, 13], "mean_distance_from_Rh_to_its_6_nearest_C_Å": [2.157, 2.168, 2.178]}}, "biaxial_strain_on_(0 0 1)": {"strain_%": [-2.0, -1.0, 0.0, 1.0, 2.0], "stress_GPa": [-14.02, -6.61, 0.0, 5.9, 11.16], "volume_change_per_unit_strain": 1.55, "defect": {"change_in_formation_energy_meV": [-29, -13, 0, 13, 28], "mean_distance_from_Rh_to_its_6_nearest_C_Å": [2.146, 2.157, 2.168, 2.179, 2.19]}}, "uniaxial_stress_along_[1 0 0]": {"strain_%": [-1.0, 0.0, 1.0], "stress_GPa": [-5.38, 0.0, 4.84], "volume_change_per_unit_strain": 0.64, "defect": {"change_in_formation_energy_meV": [-5, 0, 5], "mean_distance_from_Rh_to_its_6_nearest_C_Å": [2.163, 2.168, 2.172]}}}, "run_times": ["PBEsol relaxation, in the DFT code (128 atoms): 42 s on 32 vCPUs (AMD EPYC).", "PBEsol relaxation and search for lower states of the perfect supercell, in the DFT code (128 atoms): 54 s on 32 vCPUs (AMD EPYC).", "PBEsol relaxation and search for lower states, in the DFT code (128 atoms): 162 s on 32 vCPUs (AMD EPYC).", "PBEsol relaxations and searches for lower states under strain of the perfect supercell, in the DFT code, 3 runs (128 atoms): 163 to 793 s each on 32 vCPUs (AMD EPYC).", "PBEsol relaxations and searches for lower states under strain, in the DFT code, 3 runs (128 atoms): 470 to 865 s each on 32 vCPUs (AMD EPYC).", "r²SCAN relaxation and search for lower states of the perfect supercell, in the DFT code (128 atoms): 128 s on 32 vCPUs (AMD EPYC).", "r²SCAN relaxation and search for lower states, in the DFT code (128 atoms): 322 s on 32 vCPUs (AMD EPYC).", "RPBE relaxation and search for lower states of the perfect supercell, in the DFT code (128 atoms): 79 s on 32 vCPUs (AMD EPYC).", "RPBE relaxation and search for lower states, in the DFT code (128 atoms): 247 s on 32 vCPUs (Intel Xeon)."]}